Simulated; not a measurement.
{"material": "amorphous In₇₄Hf₂₆ oxide", "family": "amorphous oxide semiconductors", "design": {"base": "In", "second": "Hf", "second_percent": 26, "third": null, "third_percent": 0, "fourth": null, "fourth_percent": 0}, "nominal_atomic_percent": {"Hf": 9.89, "In": 28.14, "O": 61.98}, "method": "One cell of this glass, which learned potentials quenched from the melt and DFT then relaxed. One cell's values scatter about the glass's. Springs kept the hot anions from pairing. So fast a quench leaves more disorder than a real glass has, and the composition may really crystallise or unmix. VASP then calculated the cells in r²SCAN+rVV10 at one k-point, without spin. A cell counts as relaxed if no force is over 0.15 eV/Å. A learned potential proposes how the ions follow a strain or a field, and directions in which it slides are pinned. That can leave one cell's modulus a fifth too high. The moduli are Voigt's averages, an upper bound. Neighbours are counted within 1.32 times the cation's usual distance to its three nearest anions, and their means are over the cations. The mean bond length averages each kind of bond's median. The formation energy is from the elements' crystals and molecules, whose runs had their own cutoff and k-meshes, with no correction. The electrons' responses are plain r²SCAN's. The spectrum is of independent electrons on a finer mesh, with the empty bands raised by HSE06's shift. Tauc's line is fitted where α is 30,000 to 200,000 per cm, and no gap is given where it ends well below the cells' lowest transitions. The index is at 633 nm, from ε∞ in a finite field, with that spectrum's dispersion.", "check_against_measurements": {"summary": "Against measurements on dense films and bulk glasses of oxides and oxynitrides, this method's mean error, and its root-mean-square error in a change, were: density 1% low and 5% (45 cases); Young's modulus 18% low and 21% (29 cases); index 1% high and 3% (34 cases); dielectric constant κ 3% low and 37% (76 cases); Tauc gap 13% low and 23% (31 cases, and 1 with no value). Over amorphous materials of all sorts, they were 1% high and 2% for 50 bond lengths, and 1% high and 13% for 53 coordination numbers. No formation energy or thermal conductivity was compared.", "properties": {"density": {"bar": "met", "least_change_taken_as_resolved": "12%"}, "Young's modulus": {"bar": "missed, with an error in a change of 21% (23% among films), against a bar of 11% and 64% for predicting no change", "least_change_taken_as_resolved": "26%"}, "refractive index": {"bar": "missed, with an error in a change of 4.1% among films, against a bar of 3.5% and 19% for predicting no change", "least_change_taken_as_resolved": "7%"}, "dielectric constant κ": {"bar": "missed, with an error in a change of 37% (45% among films), against a bar of 15% and 90% for predicting no change", "least_change_taken_as_resolved": "57%"}, "mean bond length": {"bar": "missed, with an error in a change of 2.7% among films, against a bar of 2% and 22% for predicting no change", "least_change_taken_as_resolved": "4%"}, "mean coordination number": {"bar": "missed, with an error in a change of 13% (15% among films), against a bar of 10% and 69% for predicting no change", "least_change_taken_as_resolved": "17%"}}}, "atoms_in_the_cell": {"Hf": 9, "In": 28, "O": 60}, "density_g_per_cm3": 7.741, "youngs_modulus_gpa": 125.161, "mean_coordination": 6.0, "mean_bond_length_angstrom": 2.151, "formation_energy_ev_per_atom": -2.307, "bulk_modulus_gpa": 140.69, "shear_modulus_gpa": 46.296, "failures": [], "structure_from_the_learned_potential": {"cubic_cell_side_angstrom": 10.755, "positions_angstrom": {"Hf": [[6.711, 5.52, 5.768], [0.698, 9.849, 8.44], [8.435, 10.335, 9.014], [10.459, 10.068, 3.144], [0.664, 6.91, 3.371], [2.569, 5.13, 0.677], [3.534, 2.188, 10.351], [7.722, 9.879, 1.558], [6.031, 8.395, 6.554]], "In": [[9.2, 4.7, 0.984], [7.265, 7.358, 9.461], [0.091, 4.777, 5.945], [3.149, 6.148, 5.803], [2.008, 9.506, 0.802], [3.505, 2.911, 5.898], [2.263, 9.367, 5.582], [8.891, 4.224, 8.443], [8.268, 0.143, 5.862], [5.089, 10.306, 0.277], [10.588, 1.638, 0.446], [5.08, 5.074, 8.7], [2.945, 1.31, 2.809], [0.315, 1.596, 6.013], [6.577, 2.57, 6.897], [10.675, 6.805, 9.477], [5.549, 3.969, 2.471], [6.99, 2.488, 10.611], [4.495, 8.38, 3.508], [1.154, 3.698, 3.186], [5.58, 0.714, 4.236], [9.95, 7.813, 6.432], [3.858, 0.372, 7.789], [4.978, 7.111, 0.819], [8.805, 2.388, 3.341], [7.938, 7.033, 3.405], [1.572, 3.66, 8.598], [3.265, 8.057, 8.867]], "O": [[6.107, 5.867, 10.38], [5.158, 2.768, 0.751], [2.556, 3.169, 1.649], [8.137, 8.826, 10.66], [8.832, 5.863, 9.947], [9.84, 0.719, 4.527], [6.581, 9.827, 5.223], [2.138, 4.419, 6.69], [1.974, 2.138, 4.595], [3.506, 4.183, 9.841], [6.784, 5.21, 3.807], [1.041, 0.437, 2.028], [10.287, 3.31, 4.609], [1.688, 5.323, 4.426], [5.122, 4.301, 6.342], [10.156, 5.892, 7.574], [1.496, 2.104, 10.059], [8.765, 8.997, 3.051], [9.061, 3.046, 10.228], [7.581, 3.411, 1.846], [5.082, 7.057, 5.197], [2.657, 10.064, 9.268], [4.958, 1.367, 6.239], [10.314, 3.121, 1.925], [6.337, 7.983, 2.34], [9.699, 8.49, 8.422], [6.448, 6.53, 7.622], [0.762, 8.557, 2.211], [9.48, 6.268, 2.304], [7.346, 1.809, 4.8], [10.251, 0.082, 9.825], [3.85, 8.799, 1.569], [10.592, 3.099, 7.449], [3.684, 10.331, 4.108], [4.943, 0.973, 9.489], [7.74, 7.37, 5.548], [9.12, 0.559, 1.937], [2.604, 7.68, 4.353], [0.249, 8.995, 4.802], [1.143, 5.587, 1.974], [4.207, 5.504, 1.983], [4.171, 9.188, 6.955], [7.995, 4.187, 6.509], [1.397, 8.236, 7.251], [10.101, 6.475, 4.853], [3.222, 2.365, 8.045], [6.642, 3.57, 8.786], [0.886, 5.035, 10.053], [1.778, 0.24, 6.845], [7.19, 9.087, 7.998], [3.72, 6.4, 7.778], [1.007, 8.453, 10.028], [7.695, 1.03, 7.723], [3.084, 6.836, 10.58], [5.249, 8.537, 9.913], [4.558, 2.524, 3.713], [3.354, 0.544, 0.907], [9.923, 10.604, 7.135], [6.058, 0.009, 2.216], [7.355, 0.428, 10.577]]}}, "structure_relaxed_by_dft": {"cubic_cell_side_angstrom": 10.744, "positions_angstrom": {"Hf": [[6.7, 5.509, 5.761], [0.699, 9.85, 8.429], [8.427, 10.315, 9.009], [10.449, 10.072, 3.153], [0.668, 6.907, 3.363], [2.571, 5.126, 0.686], [3.531, 2.18, 10.334], [7.711, 9.852, 1.569], [6.022, 8.39, 6.543]], "In": [[9.206, 4.697, 0.977], [7.258, 7.336, 9.451], [0.084, 4.775, 5.946], [3.153, 6.139, 5.799], [2.011, 9.502, 0.802], [3.497, 2.91, 5.882], [2.258, 9.359, 5.575], [8.874, 4.216, 8.438], [8.257, 0.141, 5.859], [5.093, 10.296, 0.263], [10.572, 1.638, 0.449], [5.067, 5.064, 8.695], [2.942, 1.305, 2.801], [0.315, 1.598, 6.007], [6.564, 2.563, 6.895], [10.667, 6.798, 9.476], [5.548, 3.967, 2.462], [6.985, 2.476, 10.596], [4.489, 8.373, 3.5], [1.147, 3.691, 3.182], [5.573, 0.714, 4.225], [9.918, 7.81, 6.43], [3.857, 0.376, 7.771], [4.982, 7.107, 0.817], [8.785, 2.401, 3.34], [7.937, 7.021, 3.405], [1.565, 3.656, 8.591], [3.241, 8.046, 8.857]], "O": [[6.103, 5.843, 10.382], [5.148, 2.758, 0.751], [2.558, 3.163, 1.633], [8.126, 8.804, 10.65], [8.823, 5.857, 9.939], [9.824, 0.731, 4.532], [6.574, 9.814, 5.21], [2.127, 4.417, 6.682], [1.964, 2.133, 4.591], [3.49, 4.179, 9.832], [6.788, 5.199, 3.8], [1.04, 0.454, 2.04], [10.264, 3.319, 4.604], [1.701, 5.317, 4.409], [5.1, 4.304, 6.319], [10.137, 5.89, 7.576], [1.489, 2.093, 10.044], [8.769, 8.981, 3.057], [9.054, 3.037, 10.211], [7.574, 3.415, 1.839], [5.087, 7.045, 5.191], [2.654, 10.069, 9.25], [4.953, 1.365, 6.224], [10.304, 3.121, 1.925], [6.342, 7.99, 2.335], [9.699, 8.496, 8.427], [6.441, 6.515, 7.615], [0.774, 8.562, 2.215], [9.479, 6.263, 2.302], [7.332, 1.809, 4.797], [10.244, 0.07, 9.826], [3.849, 8.784, 1.565], [10.571, 3.092, 7.448], [3.677, 10.325, 4.1], [4.95, 0.976, 9.462], [7.742, 7.366, 5.552], [9.11, 0.556, 1.94], [2.602, 7.673, 4.344], [0.241, 8.997, 4.808], [1.137, 5.589, 1.966], [4.202, 5.508, 1.996], [4.165, 9.18, 6.927], [7.989, 4.178, 6.5], [1.401, 8.224, 7.245], [10.111, 6.473, 4.853], [3.225, 2.373, 8.034], [6.631, 3.567, 8.777], [0.871, 5.021, 10.061], [1.773, 0.246, 6.841], [7.198, 9.07, 7.976], [3.72, 6.396, 7.767], [1.023, 8.443, 10.008], [7.684, 1.024, 7.722], [3.09, 6.825, 10.568], [5.244, 8.525, 9.889], [4.546, 2.527, 3.712], [3.353, 0.537, 0.9], [9.915, 10.598, 7.136], [6.047, 0.009, 2.215], [7.337, 0.409, 10.577]]}}, "run_times": ["melt and quench on the learned potential PET-MAD-S 1.6 (with VASP's single points, to correct its pressure), 6 runs (97 to 100 atoms): 2,519 to 6,597 s each on 16 vCPUs (AMD EPYC, Intel Xeon).", "r²SCAN+rVV10 relaxation in VASP, 6 runs (97 to 100 atoms): 439 to 5,132 s each on 16 vCPUs (AMD EPYC, Intel Xeon).", "r²SCAN response to a field in VASP, 3 runs (100 atoms): 1,345 to 2,080 s each on 16 vCPUs (AMD EPYC, Intel Xeon).", "r²SCAN+rVV10 force constants in VASP, 3 runs (100 atoms): 1,014 to 1,446 s each on 16 vCPUs (AMD EPYC, Intel Xeon).", "r²SCAN+rVV10 elastic constants in VASP, 5 runs (97 to 100 atoms): 1,173 to 2,883 s each on 16 vCPUs (AMD EPYC, Intel Xeon).", "HSE06 levels in VASP, 3 runs (100 atoms): 217 to 318 s each on 16 vCPUs (AMD EPYC, Intel Xeon).", "r²SCAN optical spectrum in VASP, 3 runs (100 atoms): 1,024 to 2,219 s each on 16 vCPUs (AMD EPYC, Intel Xeon)."]}